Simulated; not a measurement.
{"material": "GaN with O on 12.5% of the anion sites and compensating vacancies on 4.17% of the cation sites, stress-free", "wanted": "its permittivity, stiffness and piezoelectric constants", "series": ["Wurtzites with 6 O on anion sites and 2 cation vacancies, in a cell of 48 formula units, stress-free: the host changes", "GaN with 3n O on anion sites and n cation vacancies, in a cell of 48 formula units, stress-free: the number n changes"], "method": "Plane-wave PAW DFT in our DFT code, at 0 K, in a neutral periodic cell of 48 formula units, Ga46N42O6, with a smooth cutoff centred at 570 eV (510 in HSE06). Structures were searched with the learned potential PET-MAD, and relaxed on the forces of r²SCAN+rVV10. Vacancies and guest anions are on the lowest sites that a search of the stress-free phase found. The cell's a and c are relaxed, and it keeps its hexagonal shape. Values in r²SCAN, PBEsol, LDA and HSE06 are each relaxed again in that functional, on its own lattice. Gaps are between the last filled and the first empty level on four k-points that include Γ, after a search for lower electronic states. Optical permittivities and Born charges are by perturbation theory, on k-points that our DFT code refines. The ions' harmonic response, the stiffness and the Berry phases are by finite differences on a shifted 2×2×2 k-mesh, and in HSE06 on those four points.", "definitions": "Permittivities are relative and at fixed strain, stiffnesses are at fixed field, and piezoelectric constants are the proper ones. All are those of one domain, with no part from moving walls, hopping defects or a change of phase. Axis 3 is c, from a cation to the anion that it bonds along c, and the tensors are averaged about it. d33f = e33/C33 and e31f = e31 − e33·C13/C33 are a clamped film's, kt² = e33²/(e33² + ε₀·ε33·C33), and the sound speed is the longitudinal one at open circuit. The effective polar frequency is that at which one vibration with all the Born charges' strength would give the ions' part of the permittivity. The shifts are means along axis 3, for a field or a strain along it, and linearity is tested only there. Coordinations are Hoppe's effective ones.", "known_errors": ["Mean errors of r²SCAN+rVV10 against measurements at room temperature, with marks that were set beforehand: undoped wurtzites' stiffness, 5% on 15 values (mark 10%); undoped wurtzites' piezoelectric constants, 17% on 6 values (mark 20%); undoped wurtzites' static permittivity, 8% on 5 values (mark 15%); d33 in wurtzite alloys other than AlScN, 57% on 4 values (mark 30%), which misses; their gain in d33, 37% on 6 changes with doping (mark 50%); wurtzites' optical permittivity, 12% on 11 values (mark 10%) and 37% on 5 changes with doping (mark 50%), which misses.", "For GaN alone, the sizes were off by these amounts: static permittivity +0 to +1% (2 values); stiffness −2 to +5% (5 values); optical permittivity +1% (1 value).", "Most alloys' measured values are films' or resonators', and laboratories differ by up to about half, so that error may not all be the method's. Strained films, GaN's piezoelectric constants and hosts other than AlN, GaN and ZnO weren't checked against measurements.", "Against denser k-meshes, in three alloys, the semilocal permittivities, stiffnesses and e33 moved by 0.2% at most, and the shears' e by under 2%.", "In 8 polar cells VASP, along our DFT code's patterns of shifts, differed on average by 12.6% in the ions' part of ε33, 1.2% in e33 and 0.3% in C33.", "In 12 nitride alloys, the standard deviation between two or three quasi-random arrangements was 0 to 8% in e33, 1 to 12% in d33f and 0 to 5% in ε33."], "phases": {"wurtzite": {"static_permittivity_33": {"r²SCAN+rVV10": 10.39, "r²SCAN": 10.47, "PBEsol": 11.1, "LDA": 10.64, "HSE06": 10.13}, "static_permittivity_11": {"r²SCAN+rVV10": 9.19, "r²SCAN": 9.24, "PBEsol": 9.76, "LDA": 9.38, "HSE06": 8.9}, "optical_permittivity_33": {"r²SCAN+rVV10": 5.26, "r²SCAN": 5.25, "PBEsol": 5.73, "LDA": 5.54, "HSE06": 4.94}, "optical_permittivity_11": {"r²SCAN+rVV10": 5.1, "r²SCAN": 5.09, "PBEsol": 5.54, "LDA": 5.37, "HSE06": 4.8}, "e33_C_per_m2": {"r²SCAN+rVV10": 0.81, "r²SCAN": 0.75, "PBEsol": 0.77, "LDA": 0.83, "HSE06": 0.78}, "e31_C_per_m2": {"r²SCAN+rVV10": -0.44, "r²SCAN": -0.41, "PBEsol": -0.43, "LDA": -0.47, "HSE06": -0.41}, "e15_C_per_m2": {"r²SCAN+rVV10": -0.32, "r²SCAN": -0.29, "PBEsol": -0.3, "LDA": -0.33, "HSE06": -0.3}, "d33_pm_per_V": {"r²SCAN+rVV10": 3.0, "r²SCAN": 2.8, "PBEsol": 3.0, "LDA": 3.1, "HSE06": 2.9}, "d31_pm_per_V": {"r²SCAN+rVV10": -1.6, "r²SCAN": -1.5, "PBEsol": -1.6, "LDA": -1.7, "HSE06": -1.5}, "d15_pm_per_V": {"r²SCAN+rVV10": -3.7, "r²SCAN": -3.3, "PBEsol": -3.6, "LDA": -3.8, "HSE06": -3.3}, "d33f_pm_per_V": {"r²SCAN+rVV10": 2.23, "r²SCAN": 2.08, "PBEsol": 2.23, "LDA": 2.25, "HSE06": 2.15}, "e31f_C_per_m2": {"r²SCAN+rVV10": -0.64, "r²SCAN": -0.59, "PBEsol": -0.62, "LDA": -0.67, "HSE06": -0.61}, "thickness_coupling_kt2_percent": {"r²SCAN+rVV10": 1.9, "r²SCAN": 1.7, "PBEsol": 1.7, "LDA": 1.9, "HSE06": 1.8}, "C33_GPa": {"r²SCAN+rVV10": 364, "r²SCAN": 361, "PBEsol": 343, "LDA": 367, "HSE06": 362}, "C11_GPa": {"r²SCAN+rVV10": 326, "r²SCAN": 324, "PBEsol": 307, "LDA": 326, "HSE06": 329}, "C12_GPa": {"r²SCAN+rVV10": 125, "r²SCAN": 121, "PBEsol": 116, "LDA": 125, "HSE06": 122}, "C13_GPa": {"r²SCAN+rVV10": 91, "r²SCAN": 88, "PBEsol": 85, "LDA": 92, "HSE06": 89}, "C44_GPa": {"r²SCAN+rVV10": 87, "r²SCAN": 88, "PBEsol": 82, "LDA": 87, "HSE06": 91}, "sound_speed_along_c_km_per_s": {"r²SCAN+rVV10": 7.89, "r²SCAN": 7.86, "PBEsol": 7.67, "LDA": 7.83, "HSE06": 7.89}, "gap_eV": {"r²SCAN+rVV10": 1.73, "r²SCAN": 1.71, "PBEsol": 1.25, "LDA": 1.45, "HSE06": 2.62}, "lattice_constants_A": {"r²SCAN+rVV10": [3.175, 5.165], "r²SCAN": [3.183, 5.177], "PBEsol": [3.182, 5.178], "LDA": [3.152, 5.132], "HSE06": [3.185, 5.171]}, "what_explains_them_in_r²SCAN+rVV10": {"c_over_a": 1.627, "mean_u": 0.3774, "least_and_most_buckling_of_a_column_A": [0.52, 0.68], "volume_per_cation_site_A3": 22.55, "density_g_per_cm3": 5.971, "by_element": {"Ga": {"coordination": 4.0, "bond_A": 1.934, "bader_charge_e": 1.69, "born_charge_11_33_e": [2.63, 2.77], "shift_against_N_pm_per_MV_per_cm": 0.23, "shift_against_N_pm_per_percent_of_strain": 0.87}, "N": {"coordination": 4.0, "bond_A": 1.94, "bader_charge_e": -1.67, "born_charge_11_33_e": [-2.56, -2.71]}, "O": {"coordination": 2.8, "bond_A": 1.879, "bader_charge_e": -1.32, "born_charge_11_33_e": [-2.3, -2.25], "shift_against_N_pm_per_MV_per_cm": -0.2, "shift_against_N_pm_per_percent_of_strain": 0.37}}, "vacancies'_and_guest_anions'_sites": [{"what": "cation vacancy", "bonded_sites": ["N", "O", "O", "O"], "nearest_vacancy_A": 3.2}, {"what": "cation vacancy", "bonded_sites": ["O", "O", "O", "O"], "nearest_vacancy_A": 3.2}, {"what": "O", "bonded_sites": ["Ga", "Ga", "Ga", "vacancy"], "nearest_vacancy_A": 1.9}, {"what": "O", "bonded_sites": ["Ga", "Ga", "Ga", "vacancy"], "nearest_vacancy_A": 2.0}, {"what": "O", "bonded_sites": ["Ga", "Ga", "Ga", "vacancy"], "nearest_vacancy_A": 1.9}, {"what": "O", "bonded_sites": ["Ga", "Ga", "Ga", "vacancy"], "nearest_vacancy_A": 1.9}, {"what": "O", "bonded_sites": ["Ga", "Ga", "vacancy", "vacancy"], "nearest_vacancy_A": 1.9}, {"what": "O", "bonded_sites": ["Ga", "Ga", "Ga", "vacancy"], "nearest_vacancy_A": 1.9}], "effective_polar_frequency_11_33_per_cm": [543, 509], "ions'_part_of_the_permittivity_33": {"linear": 5.13, "between fields of ±1 MV/cm": 5.14}, "with_the_ions_clamped": {"e33_C_per_m2": -0.81, "C33_GPa": 447}, "ions'_part_of_e33_C_per_m2": {"linear": 1.62, "between strains of ±0.5%": 1.62}}}}, "changes": {"from": "GaN, stress-free", "the wurtzite phase's static permittivity along c": {"r²SCAN+rVV10": -0.15, "r²SCAN": -0.16, "PBEsol": -0.09, "LDA": -0.06, "HSE06": -0.15, "methods_agree_on_the_sign": "yes"}, "the wurtzite phase's e33, in C/m²": {"r²SCAN+rVV10": 0.02, "r²SCAN": 0.02, "PBEsol": 0.02, "LDA": 0.02, "HSE06": 0.01, "methods_agree_on_the_sign": "too close to tell"}, "the wurtzite phase's d33 with its plane clamped, in pm/V": {"r²SCAN+rVV10": 0.27, "r²SCAN": 0.26, "PBEsol": 0.27, "LDA": 0.27, "HSE06": 0.23, "methods_agree_on_the_sign": "yes"}, "the wurtzite phase's thickness coupling kt², in %": {"r²SCAN+rVV10": 0.3, "r²SCAN": 0.3, "PBEsol": 0.2, "LDA": 0.2, "HSE06": 0.2, "methods_agree_on_the_sign": "yes"}, "the wurtzite phase's C33, in GPa": {"r²SCAN+rVV10": -40, "r²SCAN": -38, "PBEsol": -39, "LDA": -42, "HSE06": -39, "methods_agree_on_the_sign": "yes"}}, "r²SCAN+rVV10_structure_of_the_wurtzite_phase": {"cell_A": [[9.526, 0.0, 0.0], [0.0, 10.999, 0.0], [0.0, 0.0, 10.33]], "fractional_positions": {"Ga": "0.9994 0.9995 0.9987; 0.1661 0.2486 0.9993; 0.9995 0.1663 0.2500; 0.1680 0.4161 0.2515; 0.9999 0.9992 0.5005; 0.1663 0.2500 0.5003; 0.0004 0.1644 0.7509; 0.1654 0.4174 0.7498; 0.1625 0.7479 0.9982; 0.9997 0.6690 0.2489; 0.1665 0.9165 0.2492; 0.0004 0.5014 0.4977; 0.1665 0.7503 0.5007; 0.0001 0.6673 0.7577; 0.1672 0.9158 0.7514; 0.3341 0.0002 0.0000; 0.5016 0.2515 0.9992; 0.3332 0.1673 0.2494; 0.4998 0.4175 0.2492; 0.3329 0.0000 0.4998; 0.4997 0.2504 0.4993; 0.3332 0.1679 0.7506; 0.4987 0.4167 0.7525; 0.3357 0.5023 0.9991; 0.5009 0.7489 0.9992; 0.3328 0.6673 0.2498; 0.4997 0.9169 0.2497; 0.3332 0.5006 0.5018; 0.4995 0.7502 0.5005; 0.3324 0.6674 0.7499; 0.4989 0.9169 0.7503; 0.6670 0.9997 0.9997; 0.8330 0.2547 0.9989; 0.6667 0.1666 0.2499; 0.8304 0.4156 0.2506; 0.6665 0.9994 0.5004; 0.8328 0.2491 0.4989; 0.6649 0.1646 0.7516; 0.6744 0.4987 0.9981; 0.8387 0.7456 0.9977; 0.6665 0.6674 0.2499; 0.8333 0.9163 0.2490; 0.6653 0.5009 0.4987; 0.8334 0.7501 0.4998; 0.6665 0.6686 0.7511; 0.8332 0.9142 0.7510", "N": "0.9999 0.0004 0.1878; 0.1652 0.2520 0.1869; 0.0001 0.1667 0.4392; 0.1672 0.4163 0.4398; 0.0001 0.9984 0.6889; 0.1632 0.2517 0.6892; 0.9987 0.1693 0.9374; 0.1665 0.7493 0.1884; 0.9998 0.6674 0.4382; 0.1665 0.9169 0.4378; 0.1671 0.7506 0.6876; 0.0016 0.6728 0.9366; 0.1684 0.9191 0.9393; 0.3331 0.0009 0.1887; 0.5001 0.2507 0.1882; 0.3327 0.1673 0.4383; 0.4993 0.4170 0.4384; 0.3329 0.0020 0.6883; 0.5023 0.2518 0.6881; 0.3344 0.1675 0.9386; 0.5020 0.4184 0.9388; 0.3307 0.4999 0.1868; 0.4997 0.7500 0.1881; 0.3332 0.6663 0.4383; 0.4996 0.9168 0.4383; 0.3325 0.4996 0.6902; 0.4992 0.7508 0.6886; 0.3331 0.6667 0.9381; 0.5001 0.9161 0.9387; 0.6665 0.0002 0.1885; 0.8340 0.2504 0.1902; 0.6660 0.1667 0.4390; 0.8324 0.4164 0.4444; 0.6662 0.9986 0.6886; 0.6671 0.1665 0.9380; 0.6671 0.5009 0.1897; 0.8331 0.7491 0.1880; 0.6663 0.6670 0.4387; 0.8331 0.9169 0.4379; 0.8330 0.7465 0.6869; 0.6673 0.6651 0.9374; 0.8320 0.9173 0.9389", "O": "0.1856 0.4076 0.9312; 0.9993 0.4993 0.2135; 0.0184 0.5094 0.6809; 0.8328 0.2301 0.6815; 0.8243 0.4107 0.9492; 0.6467 0.5098 0.6812"}}, "run_times": ["one phase's search with PET-MAD, and its r²SCAN+rVV10 relaxations in our DFT code, 2 runs (94 atoms): 774 to 2,385 s each on 8 vCPUs (AMD EPYC).", "r²SCAN+rVV10 relaxations and responses to fields and strains, for 1 phase, in our DFT code (94 atoms): 118 s on one H200.", "the phases relaxed again in r²SCAN, in our DFT code, with steps from PET-MAD (94 atoms): 68 s on 8 vCPUs (AMD EPYC).", "r²SCAN relaxations and responses to fields and strains, for 1 phase, in our DFT code (94 atoms): 72 s on one H200.", "the phases relaxed again in PBEsol, in our DFT code, with steps from PET-MAD (94 atoms): 40 s on 8 vCPUs (AMD EPYC).", "PBEsol relaxations and responses to fields and strains, for 1 phase, in our DFT code (94 atoms): 65 s on one H200.", "the phases relaxed again in LDA, in our DFT code, with steps from PET-MAD (94 atoms): 59 s on 8 vCPUs (Intel Xeon).", "LDA relaxations and responses to fields and strains, for 1 phase, in our DFT code (94 atoms): 71 s on one H200.", "HSE06 relaxations and responses to fields and strains, for 1 phase, in our DFT code (94 atoms): 208 s on one H200."]}